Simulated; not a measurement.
{"formula": "TiTa5Mo6", "space_group": "Immm", "property": "relaxed structure and formation energy", "method": {"name": "r²SCAN", "program": "dft", "known_error": "On alloys and other crystals with few anions or none in our tests, it missed measured formation enthalpies by 0.05 eV per atom and volumes by 1.5% on average. Its competing phases and elements may have used any of our builds. Put on one zero, their energies agreed within 0.13 meV per atom in nine of ten, but about one magnetic run in fifty ended in another state."}, "notes": ["A learned potential took the relaxation's first steps, and DFT finished it. No distortion of lower symmetry was looked for, except any that an order of spins or orbitals brings, so the crystal may be unstable against one.", "The values with spin–orbit coupling rest on a further run, with no atom moved. All the others leave it out.", "The hull is built from a list of measured and predicted phases of these elements, in the same method. Most of those were relaxed by a learned potential and then loosely by DFT, which in a few left the potential's cell as it was.", "In our tests the cohesive energies of 22 transition metals missed by 0.4 eV per atom on average, and a compound carries its elements' errors in proportion.", "The states at the Fermi level are averaged over about 0.1 eV.", "A label such as Ta1 counts that element's sites, in the structure's order.", "The formation energy is relative to ω-Ti (lower in r²SCAN than its usual form), bcc Ta and bcc Mo.", "Our list of phases has no other structure of this formula, so none was compared."], "structure": {"cell": {"a": 4.535, "b": 6.415, "c": 13.604}, "sites": [["Ti", "2a", 0, 0, 0], ["Ta", "2d", 0.5, 0, 0.5], ["Ta", "4i", 0, 0, 0.3333], ["Ta", "4j", 0.5, 0, 0.1654], ["Mo", "4h", 0, 0.2499, 0.5], ["Mo", "8l", 0, 0.2501, 0.1666]], "relaxed_in": "r²SCAN", "before_relaxation": {"source": "a guess, made by putting other elements into a known structure and scaling its cell", "space_group": "Immm", "cell": {"a": 4.566, "b": 6.435, "c": 13.619}, "sites": [["Ti", "2a", 0, 0, 0], ["Ta", "2d", 0.5, 0, 0.5], ["Ta", "4i", 0, 0, 0.333], ["Ta", "4j", 0.5, 0, 0.1667], ["Mo", "4h", 0, 0.2453, 0.5], ["Mo", "8l", 0, 0.2523, 0.1685]]}}, "values": {"formation_energy_eV_per_atom": -0.164, "energy_above_hull_meV_per_atom": 22, "cohesive_energy_eV_per_atom": 6.69, "band_gap_eV": 0.0, "states_at_fermi_level_per_eV_per_atom": 0.88, "unenhanced_sommerfeld_coefficient_mJ_per_K2_per_mol_of_atoms": 2.08, "density_g_per_cm3": 12.82, "volume_Å3_per_atom": 16.49, "magnetic_order": "none", "formation_energy_with_spin_orbit_eV_per_atom": -0.17, "band_gap_with_spin_orbit_eV": 0.0, "states_at_fermi_level_with_spin_orbit_per_eV_per_atom": 0.88, "dimensions_of_bonding": 3, "is_polar": false, "nearest_neighbours_Å": {"Ta–Mo": 2.76, "Ti–Mo": 2.78}, "neighbours": {"Ti": "8 Mo at 2.78 Å and 6 Ta (4 at 3.19 and 2 at 3.21 Å)", "Ta1": "8 Mo at 2.78 Å, 2 Ti at 3.21 Å and 4 Ta at 3.21 Å", "Ta2": "8 Mo at 2.78 Å and 6 Ta (4 at 3.21 and 2 at 3.22 Å)", "Ta3": "8 Mo (2 at 2.76, 4 at 2.78 and 2 at 2.79 Å), 2 Ti at 3.19 Å and 4 Ta (2 at 3.21 and 2 at 3.22 Å)", "Mo1": "6 Ta (2 at 2.76 and 4 at 2.78 Å), 2 Ti at 2.78 Å and 6 Mo at 3.21 Å", "Mo2": "7 Ta (6 at 2.78 and 1 at 2.79 Å), 1 Ti at 2.78 Å and 6 Mo at 3.21 Å"}, "lowest_mixture_of_other_formulas": [{"formula": "TaMo", "space_group": "Pm-3m", "share_of_atoms": 0.583, "formation_energy_eV_per_atom": -0.199, "structure_is_from": "OQMD"}, {"formula": "Ta2Mo3", "space_group": "I4/mmm", "share_of_atoms": 0.208, "formation_energy_eV_per_atom": -0.199, "structure_is_from": "Alexandria"}, {"formula": "Ti2TaMo2", "space_group": "R-3m", "share_of_atoms": 0.208, "formation_energy_eV_per_atom": -0.137, "structure_is_from": "Alexandria"}], "energy_above_that_mixture_meV_per_atom": 22}, "notes_on_the_results": {"notes": ["The relaxed crystal is itself among the listed phases, one from Alexandria.", "No lower state came from starting with parallel spins."]}, "run_times": {"relaxation_and_ground_state": ["The learned potential PET-MAD, first guess at the structure, which DFT may not use (12 atoms): 10 s on 4 vCPUs (AMD EPYC).", "r²SCAN single point, 4 runs (12 atoms): from 10 s (160 k-points, light settings) to 24 s (160 k-points, spin-polarised, light settings) on 4 vCPUs (Intel Xeon), summing to 73 s.", "r²SCAN single point (12 atoms, 480 k-points): 13 s on 16 vCPUs (AMD EPYC).", "r²SCAN relaxation, 2 runs (12 atoms): 13 s (480 k-points, 4 steps) and 14 s (192 k-points, 6 steps) on 16 vCPUs (AMD EPYC).", "r²SCAN single point with band energies (12 atoms, 240 k-points, bands at 194 k-points): 14 s on 16 vCPUs (AMD EPYC).", "r²SCAN single point with density of states (12 atoms, 135 k-points, 1,080-point k-mesh for the density of states): 13 s on 16 vCPUs (AMD EPYC).", "r²SCAN+SOC single point with density of states (12 atoms, 135 k-points, 1,080-point k-mesh for the density of states): 30 s on 16 vCPUs (AMD EPYC).", "Together these used 31 vCPU-minutes."]}}